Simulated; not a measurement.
{"formula": "MgMoO4", "space_group": "C2/m", "property": "relaxed structure and ground state", "method": {"name": "revPBE", "program": "dft", "in_general": "The crystal is relaxed with density functional theory in a plane-wave PAW code, using revPBE, a GGA functional, with spin. DFT starts from a learned potential's guess (PET-MAD or PET-OMat) where that lies near the starting structure, and from the starting structure too where the guess goes far. A few collinear magnetic orders are tried wherever a moment survives, and the relaxation keeps the starting symmetry unless such an order lowers it. All this is at 0 K, for perfectly ordered crystals, without zero-point energy, spin–orbit coupling, a Hubbard U or long-range dispersion forces."}, "values": {"volume_Å3_per_atom": 14.34, "density_g_per_cm3": 3.56, "formation_energy_eV_per_atom": -2.212, "band_gap_eV": 3.74, "least_direct_gap_eV": 3.74, "magnetic_order": "none"}, "structure": {"cell": {"a": 10.506, "b": 9.536, "c": 7.15, "beta": 106.04}, "sites": [["Mg", "4g", 0, 0.1813, 0], ["Mg", "4i", 0.2023, 0, 0.3605], ["Mo", "4h", 0, 0.2524, 0.5], ["Mo", "4i", 0.2722, 0, 0.9063], ["O", "4i", 0.142, 0, 0.0385], ["O", "4i", 0.2062, 0, 0.6508], ["O", "8j", 0.0428, 0.1542, 0.3074], ["O", "8j", 0.1336, 0.347, 0.0286], ["O", "8j", 0.1388, 0.3562, 0.6053]], "relaxed_in": "revPBE", "starting_structure": "a measured one from the Crystallography Open Database", "before_relaxation": {"space_group": "C2/m", "cell": {"a": 10.157, "b": 9.246, "c": 7.03, "beta": 105.9}, "sites": [["Mg", "4g", 0, 0.1766, 0], ["Mg", "4i", 0.1986, 0, 0.3593], ["Mo", "4h", 0, 0.2534, 0.5], ["Mo", "4i", 0.2712, 0, 0.9047], ["O", "4i", 0.1393, 0, 0.0383], ["O", "4i", 0.2003, 0, 0.6318], ["O", "8j", 0.0387, 0.1513, 0.3036], ["O", "8j", 0.1309, 0.3482, 0.0225], ["O", "8j", 0.1342, 0.3573, 0.6113]]}}, "measured": ["Measured at 293 K: a = 10.157 Å, b = 9.246 Å, c = 7.030 Å and β = 105.90° (Gemmi et al., Journal of Applied Crystallography, 2015; COD 2300504). The relaxed volume is 8.4% larger. In the measured cell, the relaxed fractional coordinates put every atom within 0.14 Å of its measured place."], "notes_on_the_results": {"notes": ["Relaxed MgMoO₄: space group C2/m, 24 atoms in the primitive cell, 14.34 Å³ per atom, 3.56 g/cm³", "Neighbours: Mg1 and Mg2 have 6 O at 2.06 to 2.25 Å [MgO₆ octahedron, angles 80 to 99°]. Mo1 and Mo2 have 4 O at 1.75 to 1.87 Å [MoO₄ tetrahedron, angles 105 to 118°]. O1 has 1 Mo at 1.87 Å and 3 Mg (1 at 2.21 and 2 at 2.25 Å). O2, O4 and O5 have 1 Mo at 1.75 to 1.77 Å and 1 Mg at 2.06 to 2.12 Å. O3 has 1 Mo at 1.82 Å and 2 Mg at 2.13 and 2.18 Å. The shortest Mg–Mg distance is 3.34 Å and Mg–Mo 3.52 Å.", "Formation energy: −2.212 eV per atom, from hcp Mg (space group P6_3/mmc), bcc Mo (space group Im-3m) and O₂ molecules.", "Magnetism: no moments survive from a start with parallel spins.", "Band gap (revPBE): 3.74 eV, direct, at Γ. The valence bands are as high at the zone-boundary point k = (1, 0, 0), to within 0.01 eV. Here k is in the reciprocal axes of the conventional cell."]}, "run_times": {"this_calculation": ["revPBE single point (24 atoms, 36 k-points, spin-polarised): 14 s on 4 vCPUs (AMD EPYC).", "revPBE single point (24 atoms, 120 k-points): 6 s on 16 vCPUs (AMD EPYC).", "revPBE relaxation (24 atoms, 36 k-points, 7 steps): 10 s on 16 vCPUs (AMD EPYC).", "revPBE single point with band energies (24 atoms, 36 k-points, bands at 62 k-points): 7 s on 16 vCPUs (AMD EPYC).", "revPBE single point with band energies (24 atoms, 36 k-points, bands at 31 k-points): 19 s on 4 vCPUs (AMD EPYC).", "Together these used 8.3 vCPU-minutes."]}}